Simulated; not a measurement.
{"material": "RhSb on ZnO(0001)", "family": "contacts to zinc oxide and gallium oxide", "design": {"semiconductor": "ZnO", "face": "(0001)", "contact": "RhSb"}, "name": "RhSb on ZnO(0001)", "semiconductor": "ZnO", "semiconductor_face": "(0001)", "contact": "RhSb", "contact_structure": "relaxed from COD 9009911", "contact_space_group": "Pnma", "spin": "none, so any magnetic order is left out", "terminating_element": null, "segregated_element": null, "method": "Periodic cells of alternating semiconductor and contact, each with two interfaces and its own orientation of the contact, which takes the strain. The learned potential PET-MAD chose each cell's endings and arrangement. Our DFT code then relaxed all but the semiconductor's middle in r²SCAN (PAW, 480 eV). A barrier joins r²SCAN's Fermi level to the bulk's HSE06 band edges through the electrostatic potential in that middle, with spin–orbit coupling in the valence edge. It is the named face's, and the interface energy is the mean of that face's and the opposite one's. The interface energy is against the bulk semiconductor and the strained contact, whose strain energy is the learned potential's, at the chemical potentials given, which are in the middle of any range that is left free, and against the pure element for any added atoms. That with no reservoir has each cell at the potentials that favour it least, of those that the two crystals allow. A relaxation has settled once its forces are under 0.12 eV/Å and the next step promises under 0.03 eV, or once they are under 0.35 eV/Å and two steps have gained under 0.03 eV.", "check_against_measurements": {"summary": "This method failed its comparison with measurements on such contacts. Against published electron barriers of 28 contacts on ZnO and β-Ga₂O₃, it was 0.57 eV off (root mean square), and 0.28 eV too low on average. The difference between two contacts was 0.75 eV off, which is worse than the 0.25 eV of predicting none, as it makes barriers vary with the metal far more than measured ones do. Compounds and interface energies are unchecked. That comparison came before the search was made to favour stoichiometric faces, and a rerun of most of its cases was still worse than predicting none. The calculated gaps of ZnO and β-Ga₂O₃ are only 2.50 and 4.19 eV, against a measured 3.35 (as quoted in Allen's thesis, University of Canterbury, 2008) and 4.88 (as quoted by Mock et al., Physical Review B 96, 245205, 2017), so hole barriers are probably too low. So these values are this method's, and aren't known to be a real contact's.", "properties": {}}, "notes": ["on this polar face the barrier is rough, as the potential's slope in the semiconductor's middle is followed in a straight line to the face", "every interface is clean and at 0 K; the search lets the outer 3 to 4 Å of each crystal mix, which for a reactive metal can take up most or all of the contact, as that may be only 11 Å thick", "the search is short and can miss the lowest arrangement, and the barriers have no image lowering or band bending", "the k-mesh is shifted to leave out the zone's centre, so states at a band's very edge aren't sampled; a negative barrier means that the Fermi level lies in the band, and its size is rough", "VASP supplied the band edges' small steps from the k-mesh to the true extrema, and the spin–orbit shift", "in choosing the cells, any more or less O than a stoichiometric face has was priced at whichever end of the semiconductor's range of chemical potentials favours it least", "the search could add or remove outer atoms, so the element that meets the contact needn't be the one that usually ends this face"], "caution": "Some of these results are doubtful; see the notes after them.", "electron_barrier_eV": -0.19, "hole_barrier_eV": 2.69, "hse06_band_gap_eV": 2.5, "interface_energy_J_per_m2": 1.36, "interface_energy_with_no_reservoir_J_per_m2": 1.54, "values_are": "means over the cells", "cells_without_a_result": 0, "barrier_standard_error_eV": 0.5, "barrier_standard_error_is": "from these cells' scatter", "chemical_potentials_against_the_elements_eV": {"Zn": -1.64, "O": -1.64, "Rh": -0.52, "Sb": -0.52}, "cells": [{"contact_face": "(100)", "contact_strains_percent": [1.3, -3.7], "area_angstrom2": 72.7, "formula": "O72Rh30Sb36Zn72", "electron_barrier_eV": -0.69, "hole_barrier_eV": 3.19, "interface_energy_J_per_m2": 1.44, "rough_electron_barrier_at_the_opposite_face_eV": 1.22, "k_mesh": [4, 2, 1], "largest_force_eV_per_angstrom": 0.116, "relaxation_settled": true, "thickest_mixed_layer_angstrom": 0.0, "contact_atoms": 66, "contact_atoms_over_3.6_angstrom_from_the_semiconductors": 54, "structure_from_the_learned_potential": {"lattice_angstrom": [[6.478, 0.0, 0.0], [0.0, 11.219, 0.0], [2.013, -2.791, 41.633]], "species": ["Sb", "Sb", "Sb", "Rh", "Rh", "Rh", "Rh", "Rh", "Rh", "Sb", "Sb", "Sb", "Sb", "Sb", "Sb", "O", "O", "O", "O", "O", "O", "O", "O", "Zn", "Zn", "Zn", "Zn", "Zn", "Zn", "Zn", "Zn", "O", "O", "O", "O", "O", "O", "O", "O", "Zn", "Zn", "Zn", "Zn", "Zn", "Zn", "Zn", "Zn", "O", "O", "O", "O", "O", "O", "O", "O", "Zn", "Zn", "Zn", "Zn", "Zn", "Zn", "Zn", "Zn", "O", "O", "O", "O", "O", "O", "O", "O", "Zn", "Zn", "Zn", "Zn", "Zn", "Zn", "Zn", "Zn", "O", "O", "O", "O", "O", "O", "O", "O", "Zn", "Zn", "Zn", "Zn", "Zn", "Zn", "Zn", "Zn", "O", "O", "O", "O", "O", "O", "O", "O", "Zn", "Zn", "Zn", "Zn", "Zn", "Zn", "Zn", "Zn", "O", "O", "O", "O", "O", "O", "O", "O", "Zn", "Zn", "Zn", "Zn", "Zn", "Zn", "Zn", "Zn", "O", "O", "O", "O", "O", "O", "O", "O", "Zn", "Zn", "Zn", "Zn", "Zn", "Zn", "Zn", "Zn", "O", "O", "O", "Zn", "O", "O", "Zn", "O", "O", "O", "Zn", "Zn", "Zn", "Zn", "Zn", "Zn", "Sb", "Sb", "Sb", "Sb", "Sb", "Sb", "Rh", "Rh", "Rh", "Rh", "Rh", "Rh", "Sb", "Sb", "Sb", "Sb", "Sb", "Sb", "Rh", "Rh", "Rh", "Rh", "Rh", "Rh", "Sb", "Sb", "Sb", "Sb", "Sb", "Sb", "Rh", "Rh", "Rh", "Rh", "Rh", "Rh", "Sb", "Sb", "Sb", "Sb", "Sb", "Sb", "Rh", "Rh", "Rh", "Rh", "Rh", "Rh", "Sb", "Sb", "Sb"], "cartesian_positions_angstrom": [[3.338, 2.795, -15.758], [3.35, 6.573, -15.68], [3.353, 10.258, -15.678], [0.892, 2.791, -14.635], [0.867, 6.548, -14.493], [0.886, 10.287, -14.488], [4.812, 8.422, -14.432], [4.817, 0.93, -14.478], [4.802, 4.667, -14.488], [2.285, 4.638, -13.303], [2.306, 0.969, -13.278], [2.171, 8.409, -13.114], [5.475, 2.81, -12.853], [5.55, 10.381, -12.699], [5.506, 6.436, -12.709], [1.693, 8.424, -10.962], [4.91, 2.812, -10.848], [6.403, 5.687, -10.857], [6.407, 11.143, -10.818], [1.576, 2.808, -10.667], [3.234, 5.641, -10.67], [3.26, 11.216, -10.645], [4.935, 8.441, -10.56], [1.639, 10.295, -10.193], [1.614, 4.68, -10.216], [3.322, 7.479, -10.126], [0.091, 7.555, -10.074], [0.064, 1.792, -10.097], [3.176, 1.863, -10.175], [4.81, 4.709, -10.088], [4.761, 10.254, -9.93], [1.604, 10.277, -8.198], [6.464, 1.842, -8.142], [0.051, 7.476, -8.123], [3.247, 1.888, -8.169], [3.243, 7.492, -8.132], [4.87, 4.661, -8.141], [1.597, 4.691, -8.193], [4.855, 10.29, -7.998], [4.879, 8.382, -7.498], [3.217, 5.605, -7.549], [3.201, 11.249, -7.516], [1.618, 2.826, -7.564], [0.009, 5.602, -7.502], [0.022, -0.01, -7.469], [4.854, 2.79, -7.503], [1.652, 8.434, -7.484], [0.007, 0.004, -5.506], [3.227, 11.229, -5.536], [1.617, 2.81, -5.57], [6.477, 5.608, -5.531], [4.857, 2.806, -5.533], [3.236, 5.605, -5.559], [1.627, 8.419, -5.521], [4.864, 8.406, -5.519], [4.848, 10.284, -4.915], [1.624, 10.286, -4.893], [6.484, 1.881, -4.907], [4.851, 4.677, -4.91], [3.228, 1.878, -4.91], [1.622, 4.669, -4.911], [6.484, 7.477, -4.902], [3.245, 7.466, -4.907], [4.858, 10.284, -2.929], [1.619, 10.284, -2.929], [6.478, 1.87, -2.929], [4.858, 4.675, -2.929], [3.239, 1.87, -2.929], [1.619, 4.675, -2.929], [6.478, 7.48, -2.929], [3.239, 7.48, -2.929], [0.0, 0.0, -2.296], [3.239, 11.219, -2.296], [1.619, 2.805, -2.296], [6.478, 5.61, -2.296], [4.858, 2.805, -2.296], [3.239, 5.61, -2.296], [1.619, 8.415, -2.296], [4.858, 8.415, -2.296], [0.0, 0.0, -0.316], [3.239, 11.219, -0.316], [1.619, 2.805, -0.316], [6.478, 5.61, -0.316], [4.858, 2.805, -0.316], [3.239, 5.61, -0.316], [1.619, 8.415, -0.316], [4.858, 8.415, -0.316], [4.858, 10.284, 0.316], [1.619, 10.284, 0.316], [6.478, 1.87, 0.316], [4.858, 4.675, 0.316], [3.239, 1.87, 0.316], [1.619, 4.675, 0.316], [6.478, 7.48, 0.316], [3.239, 7.48, 0.316], [4.858, 10.284, 2.296], [1.619, 10.284, 2.296], [6.478, 1.87, 2.296], [4.858, 4.675, 2.296], [3.239, 1.87, 2.296], [1.619, 4.675, 2.296], [6.478, 7.48, 2.296], [3.239, 7.48, 2.296], [0.0, 0.0, 2.929], [3.239, 11.219, 2.929], [1.619, 2.805, 2.929], [6.478, 5.61, 2.929], [4.858, 2.805, 2.929], [3.239, 5.61, 2.929], [1.619, 8.415, 2.929], [4.858, 8.415, 2.929], [0.005, -0.001, 4.927], [3.236, 11.216, 4.92], [1.614, 2.81, 4.931], [6.477, 5.613, 4.914], [4.859, 2.798, 4.922], [3.243, 5.616, 4.928], [1.616, 8.408, 4.931], [4.85, 8.417, 4.922], [4.858, 10.284, 5.511], [1.622, 10.278, 5.518], [6.475, 1.865, 5.524], [4.864, 4.67, 5.501], [3.236, 1.864, 5.506], [1.616, 4.688, 5.511], [6.464, 7.476, 5.513], [3.239, 7.482, 5.537], [4.881, 4.654, 7.497], [4.864, 10.294, 7.511], [6.435, 7.471, 7.513], [3.228, 1.861, 7.511], [1.617, 4.715, 7.516], [1.631, 10.266, 7.526], [6.473, 1.861, 7.54], [3.243, 7.487, 7.558], [1.623, 2.836, 8.037], [1.575, 8.389, 8.076], [3.276, 5.588, 8.072], [0.01, 11.195, 8.092], [4.836, 2.802, 8.093], [4.863, 8.448, 8.134], [3.247, 11.213, 8.115], [6.46, 5.616, 8.143], [1.603, 2.887, 10.049], [1.524, 8.32, 10.09], [3.35, 5.58, 10.084], [3.22, 7.47, 10.473], [4.821, 2.766, 10.119], [0.051, 11.197, 10.122], [0.016, 1.872, 10.486], [3.254, 11.214, 10.118], [6.44, 5.618, 10.148], [4.822, 8.507, 10.166], [1.64, 4.744, 10.682], [1.652, 10.216, 10.695], [3.183, 1.866, 10.721], [6.371, 7.464, 10.879], [4.9, 4.61, 10.886], [4.875, 10.363, 10.893], [2.084, 5.563, 13.183], [2.159, 9.449, 13.193], [2.267, 1.863, 13.214], [5.52, 7.477, 13.581], [5.313, 11.166, 13.57], [5.337, 3.842, 13.576], [2.945, 7.486, 14.76], [0.231, 1.888, 14.805], [2.898, 3.769, 14.898], [2.902, 11.231, 14.934], [0.292, 9.394, 14.958], [0.285, 5.601, 14.995], [4.338, 1.889, 16.11], [4.338, 9.35, 16.108], [4.33, 5.633, 16.117], [1.042, 0.034, 16.756], [1.047, 3.725, 16.751], [1.093, 7.501, 16.714], [3.566, 0.018, 17.917], [3.562, 3.743, 17.906], [3.57, 7.502, 17.888], [6.136, 1.881, 17.993], [6.152, 5.637, 17.994], [6.149, 9.355, 17.994], [2.155, 1.88, 19.183], [2.162, 5.625, 19.155], [2.156, 9.363, 19.17], [5.39, 0.009, 19.797], [5.392, 3.757, 19.783], [5.39, 7.493, 19.784], [2.886, 0.008, 20.971], [2.892, 3.759, 20.966], [2.894, 7.49, 20.965], [0.326, 1.89, 21.056], [0.34, 5.624, 21.028], [0.331, 9.359, 21.048], [4.306, 1.894, 22.232], [4.318, 5.622, 22.217], [4.309, 9.348, 22.232], [1.045, 0.011, 22.846], [1.07, 3.768, 22.841], [1.072, 7.475, 22.837], [3.548, 0.012, 23.983], [3.574, 3.783, 24.036], [3.578, 7.459, 24.035], [6.137, 1.917, 24.118], [6.138, 5.624, 24.099], [6.138, 9.324, 24.116], [2.168, 1.907, 25.242], [2.139, 5.625, 25.303], [2.167, 9.33, 25.235]]}, "structure_relaxed_in_r2scan": {"lattice_angstrom": [[6.478, 0.0, 0.0], [0.0, 11.219, 0.0], [1.992, -2.794, 41.641]], "species": ["Sb", "Sb", "Sb", "Rh", "Rh", "Rh", "Rh", "Rh", "Rh", "Sb", "Sb", "Sb", "Sb", "Sb", "Sb", "O", "O", "O", "O", "O", "O", "O", "O", "Zn", "Zn", "Zn", "Zn", "Zn", "Zn", "Zn", "Zn", "O", "O", "O", "O", "O", "O", "O", "O", "Zn", "Zn", "Zn", "Zn", "Zn", "Zn", "Zn", "Zn", "O", "O", "O", "O", "O", "O", "O", "O", "Zn", "Zn", "Zn", "Zn", "Zn", "Zn", "Zn", "Zn", "O", "O", "O", "O", "O", "O", "O", "O", "Zn", "Zn", "Zn", "Zn", "Zn", "Zn", "Zn", "Zn", "O", "O", "O", "O", "O", "O", "O", "O", "Zn", "Zn", "Zn", "Zn", "Zn", "Zn", "Zn", "Zn", "O", "O", "O", "O", "O", "O", "O", "O", "Zn", "Zn", "Zn", "Zn", "Zn", "Zn", "Zn", "Zn", "O", "O", "O", "O", "O", "O", "O", "O", "Zn", "Zn", "Zn", "Zn", "Zn", "Zn", "Zn", "Zn", "O", "O", "O", "O", "O", "O", "O", "O", "Zn", "Zn", "Zn", "Zn", "Zn", "Zn", "Zn", "Zn", "O", "O", "O", "Zn", "O", "O", "Zn", "O", "O", "O", "Zn", "Zn", "Zn", "Zn", "Zn", "Zn", "Sb", "Sb", "Sb", "Sb", "Sb", "Sb", "Rh", "Rh", "Rh", "Rh", "Rh", "Rh", "Sb", "Sb", "Sb", "Sb", "Sb", "Sb", "Rh", "Rh", "Rh", "Rh", "Rh", "Rh", "Sb", "Sb", "Sb", "Sb", "Sb", "Sb", "Rh", "Rh", "Rh", "Rh", "Rh", "Rh", "Sb", "Sb", "Sb", "Sb", "Sb", "Sb", "Rh", "Rh", "Rh", "Rh", "Rh", "Rh", "Sb", "Sb", "Sb"], "cartesian_positions_angstrom": [[3.338, 2.805, -15.734], [3.352, 6.598, -15.689], [3.359, 10.233, -15.675], [0.883, 2.806, -14.598], [0.854, 6.532, -14.525], [0.866, 10.292, -14.522], [4.927, 8.412, -14.643], [4.834, 0.92, -14.527], [4.83, 4.697, -14.527], [2.299, 4.662, -13.282], [2.299, 0.954, -13.271], [2.142, 8.404, -13.081], [5.415, 2.811, -12.897], [5.478, 10.308, -12.753], [5.467, 6.518, -12.746], [1.644, 8.415, -10.855], [4.946, 2.816, -10.902], [6.42, 5.661, -10.827], [6.423, 11.164, -10.79], [1.605, 2.823, -10.625], [3.225, 5.626, -10.631], [3.246, 11.224, -10.608], [4.909, 8.43, -10.444], [1.622, 10.29, -10.178], [1.593, 4.693, -10.187], [3.278, 7.48, -10.115], [0.068, 7.517, -10.049], [0.094, 1.783, -10.112], [3.198, 1.868, -10.177], [4.828, 4.725, -10.104], [4.79, 10.284, -9.95], [1.603, 10.279, -8.16], [6.472, 1.848, -8.143], [0.044, 7.466, -8.078], [3.264, 1.894, -8.162], [3.229, 7.483, -8.097], [4.87, 4.656, -8.139], [1.594, 4.687, -8.153], [4.857, 10.302, -7.991], [4.869, 8.392, -7.527], [3.222, 5.6, -7.555], [3.205, 11.249, -7.531], [1.627, 2.819, -7.576], [0.002, 5.597, -7.493], [0.02, -0.003, -7.474], [4.87, 2.793, -7.505], [1.643, 8.434, -7.48], [0.007, 0.007, -5.495], [3.229, 11.232, -5.53], [1.622, 2.807, -5.563], [6.476, 5.605, -5.508], [4.863, 2.805, -5.522], [3.239, 5.602, -5.547], [1.627, 8.42, -5.498], [4.863, 8.409, -5.519], [4.849, 10.285, -4.932], [1.626, 10.29, -4.905], [6.49, 1.882, -4.916], [4.851, 4.677, -4.917], [3.234, 1.878, -4.922], [1.625, 4.669, -4.924], [6.48, 7.481, -4.916], [3.248, 7.468, -4.922], [4.858, 10.284, -2.929], [1.619, 10.284, -2.929], [6.478, 1.87, -2.929], [4.858, 4.675, -2.929], [3.239, 1.87, -2.929], [1.619, 4.675, -2.929], [6.478, 7.48, -2.929], [3.239, 7.48, -2.929], [0.0, 0.0, -2.296], [3.239, 11.219, -2.296], [1.619, 2.805, -2.296], [6.478, 5.61, -2.296], [4.858, 2.805, -2.296], [3.239, 5.61, -2.296], [1.619, 8.415, -2.296], [4.858, 8.415, -2.296], [0.0, 0.0, -0.316], [3.239, 11.219, -0.316], [1.619, 2.805, -0.316], [6.478, 5.61, -0.316], [4.858, 2.805, -0.316], [3.239, 5.61, -0.316], [1.619, 8.415, -0.316], [4.858, 8.415, -0.316], [4.858, 10.284, 0.316], [1.619, 10.284, 0.316], [6.478, 1.87, 0.316], [4.858, 4.675, 0.316], [3.239, 1.87, 0.316], [1.619, 4.675, 0.316], [6.478, 7.48, 0.316], [3.239, 7.48, 0.316], [4.858, 10.284, 2.296], [1.619, 10.284, 2.296], [6.478, 1.87, 2.296], [4.858, 4.675, 2.296], [3.239, 1.87, 2.296], [1.619, 4.675, 2.296], [6.478, 7.48, 2.296], [3.239, 7.48, 2.296], [0.0, 0.0, 2.929], [3.239, 11.219, 2.929], [1.619, 2.805, 2.929], [6.478, 5.61, 2.929], [4.858, 2.805, 2.929], [3.239, 5.61, 2.929], [1.619, 8.415, 2.929], [4.858, 8.415, 2.929], [0.005, 0.001, 4.917], [3.235, 11.217, 4.913], [1.612, 2.813, 4.922], [6.475, 5.614, 4.908], [4.857, 2.798, 4.914], [3.242, 5.618, 4.919], [1.614, 8.406, 4.922], [4.845, 8.416, 4.913], [4.858, 10.285, 5.521], [1.621, 10.277, 5.532], [6.474, 1.868, 5.539], [4.862, 4.673, 5.516], [3.233, 1.868, 5.518], [1.617, 4.692, 5.527], [6.461, 7.48, 5.529], [3.236, 7.484, 5.558], [4.874, 4.655, 7.495], [4.865, 10.293, 7.502], [6.426, 7.475, 7.51], [3.222, 1.863, 7.503], [1.616, 4.715, 7.514], [1.627, 10.262, 7.52], [6.469, 1.862, 7.536], [3.234, 7.486, 7.556], [1.62, 2.838, 8.079], [1.567, 8.386, 8.124], [3.272, 5.59, 8.123], [0.009, 11.194, 8.126], [4.831, 2.802, 8.125], [4.854, 8.45, 8.176], [3.246, 11.211, 8.136], [6.456, 5.618, 8.172], [1.596, 2.886, 10.068], [1.511, 8.32, 10.115], [3.345, 5.586, 10.113], [3.203, 7.474, 10.537], [4.819, 2.758, 10.123], [0.055, 11.202, 10.126], [0.013, 1.873, 10.52], [3.255, 11.214, 10.108], [6.442, 5.617, 10.145], [4.801, 8.51, 10.176], [1.633, 4.742, 10.748], [1.657, 10.228, 10.746], [3.184, 1.858, 10.766], [6.349, 7.459, 10.918], [4.908, 4.61, 10.917], [4.874, 10.374, 10.929], [2.049, 5.561, 13.229], [2.118, 9.468, 13.231], [2.272, 1.856, 13.249], [5.53, 7.474, 13.583], [5.325, 11.164, 13.575], [5.31, 3.847, 13.564], [3.01, 7.503, 14.715], [0.193, 1.915, 14.783], [2.904, 3.764, 14.907], [2.926, 11.222, 14.951], [0.26, 9.385, 14.992], [0.236, 5.573, 15.022], [4.332, 1.896, 16.116], [4.32, 9.335, 16.121], [4.298, 5.641, 16.125], [1.03, 0.039, 16.747], [1.041, 3.722, 16.762], [1.107, 7.49, 16.701], [3.567, 0.012, 17.919], [3.57, 3.756, 17.929], [3.578, 7.491, 17.923], [6.123, 1.879, 17.991], [6.14, 5.637, 17.974], [6.14, 9.344, 17.97], [2.154, 1.875, 19.178], [2.173, 5.632, 19.163], [2.16, 9.359, 19.162], [5.401, 0.004, 19.773], [5.411, 3.748, 19.775], [5.416, 7.5, 19.779], [2.875, 0.008, 20.99], [2.889, 3.739, 20.978], [2.892, 7.507, 21.003], [0.346, 1.87, 21.079], [0.36, 5.616, 21.012], [0.356, 9.376, 21.053], [4.321, 1.873, 22.214], [4.316, 5.624, 22.186], [4.326, 9.368, 22.213], [1.056, 0.007, 22.875], [1.077, 3.762, 22.851], [1.075, 7.484, 22.849], [3.576, 0.006, 23.989], [3.621, 3.756, 23.978], [3.623, 7.495, 23.995], [6.136, 1.909, 24.087], [6.132, 5.623, 24.004], [6.134, 9.328, 24.091], [2.183, 1.91, 25.245], [2.238, 5.622, 25.24], [2.181, 9.333, 25.251]]}}, {"contact_face": "(010)", "contact_strains_percent": [1.3, -6.5], "area_angstrom2": 36.3, "formula": "O36Rh16Sb16Zn36", "electron_barrier_eV": 0.31, "hole_barrier_eV": 2.19, "interface_energy_J_per_m2": 1.29, "rough_electron_barrier_at_the_opposite_face_eV": 0.02, "k_mesh": [6, 4, 1], "largest_force_eV_per_angstrom": 0.015, "relaxation_settled": true, "thickest_mixed_layer_angstrom": 0.0, "contact_atoms": 32, "contact_atoms_over_3.6_angstrom_from_the_semiconductors": 24, "structure_from_the_learned_potential": {"lattice_angstrom": [[0.0, 5.61, 0.0], [-6.478, 0.0, 0.0], [0.006, 2.408, 40.188]], "species": ["Sb", "Sb", "Rh", "Rh", "Rh", "Rh", "Sb", "Sb", "O", "O", "O", "O", "Zn", "Zn", "Zn", "Zn", "O", "O", "O", "O", "Zn", "Zn", "Zn", "Zn", "O", "O", "O", "O", "Zn", "Zn", "Zn", "Zn", "O", "O", "O", "O", "Zn", "Zn", "Zn", "Zn", "O", "O", "O", "O", "Zn", "Zn", "Zn", "Zn", "O", "O", "O", "O", "Zn", "Zn", "Zn", "Zn", "O", "O", "O", "O", "Zn", "Zn", "Zn", "Zn", "O", "O", "O", "O", "Zn", "Zn", "Zn", "Zn", "O", "O", "O", "O", "Zn", "Zn", "Zn", "Zn", "Sb", "Sb", "Rh", "Rh", "Rh", "Rh", "Sb", "Sb", "Sb", "Sb", "Rh", "Rh", "Rh", "Sb", "Sb", "Rh", "Sb", "Sb", "Rh", "Rh", "Rh", "Sb", "Sb", "Rh"], "cartesian_positions_angstrom": [[-3.401, 4.686, -14.88], [-1.448, 1.878, -14.884], [-5.456, 0.789, -14.713], [-5.871, 3.594, -14.715], [-2.142, 3.427, -12.954], [-2.704, 0.622, -12.95], [-4.499, 2.472, -12.848], [-0.35, 5.276, -12.846], [-4.897, 2.771, -10.789], [-6.432, 5.575, -10.787], [-1.637, 2.849, -10.753], [-3.216, 0.045, -10.752], [-4.776, 4.682, -10.153], [-0.077, 1.878, -10.154], [-1.666, 4.672, -10.082], [-3.187, 1.867, -10.08], [-0.004, 1.864, -8.191], [-4.85, 4.668, -8.191], [-1.611, 4.683, -8.131], [-3.243, 1.878, -8.131], [-3.243, 5.609, -7.495], [-1.612, 2.804, -7.495], [-6.459, 5.611, -7.511], [-4.874, 2.806, -7.511], [-3.241, 0.001, -5.536], [-4.863, 2.808, -5.549], [0.005, 0.003, -5.549], [-1.617, 2.806, -5.536], [-4.859, 4.673, -4.895], [0.001, 1.868, -4.895], [-1.616, 4.678, -4.899], [-3.242, 1.873, -4.899], [-4.858, 4.675, -2.929], [0.0, 1.87, -2.929], [-1.619, 4.675, -2.929], [-3.239, 1.87, -2.929], [-3.239, 0.0, -2.296], [-4.858, 2.805, -2.296], [0.0, 0.0, -2.296], [-1.619, 2.805, -2.296], [-3.239, 0.0, -0.316], [-4.858, 2.805, -0.316], [0.0, 0.0, -0.316], [-1.619, 2.805, -0.316], [-4.858, 4.675, 0.316], [0.0, 1.87, 0.316], [-1.619, 4.675, 0.316], [-3.239, 1.87, 0.316], [-4.858, 4.675, 2.296], [0.0, 1.87, 2.296], [-1.619, 4.675, 2.296], [-3.239, 1.87, 2.296], [-3.239, 0.0, 2.929], [-4.858, 2.805, 2.929], [0.0, 0.0, 2.929], [-1.619, 2.805, 2.929], [-3.238, -0.001, 4.92], [-4.85, 2.798, 4.904], [-0.009, -0.006, 4.904], [-1.622, 2.804, 4.92], [-4.867, 4.668, 5.507], [0.007, 1.863, 5.507], [-1.62, 4.672, 5.54], [-3.24, 1.868, 5.539], [-6.448, 1.856, 7.489], [-4.888, 4.661, 7.489], [-3.242, 1.866, 7.539], [-1.618, 4.671, 7.539], [-1.582, 2.775, 8.088], [-3.28, 5.581, 8.088], [-6.466, 0.013, 8.151], [-4.872, 2.818, 8.152], [-1.534, 2.743, 10.082], [-3.329, 5.55, 10.082], [-6.502, 0.033, 10.134], [-4.838, 2.839, 10.135], [-1.673, 4.654, 10.552], [-3.191, 1.851, 10.56], [-6.404, 1.868, 10.974], [-4.937, 4.675, 10.975], [-1.367, 4.231, 13.142], [-3.483, 1.425, 13.151], [-5.468, 3.167, 13.294], [-5.859, 0.361, 13.298], [-2.161, 0.225, 15.139], [-2.682, 3.031, 15.142], [-4.637, 4.733, 15.193], [-0.209, 1.93, 15.193], [-1.405, 4.228, 17.179], [-3.439, 1.423, 17.179], [-5.91, 0.32, 17.238], [-5.411, 3.125, 17.238], [-2.18, 0.226, 19.206], [-4.648, 4.728, 19.266], [-0.195, 1.922, 19.266], [-2.662, 3.031, 19.208], [-1.398, 4.246, 21.236], [-3.444, 1.442, 21.237], [-5.896, 0.339, 21.317], [-5.423, 3.144, 21.319], [-2.2, 0.237, 23.232], [-4.662, 4.732, 23.367], [-0.178, 1.924, 23.367], [-2.64, 3.041, 23.236]]}, "structure_relaxed_in_r2scan": {"lattice_angstrom": [[0.0, 5.61, 0.0], [-6.478, 0.0, 0.0], [0.005, 2.364, 40.154]], "species": ["Sb", "Sb", "Rh", "Rh", "Rh", "Rh", "Sb", "Sb", "O", "O", "O", "O", "Zn", "Zn", "Zn", "Zn", "O", "O", "O", "O", "Zn", "Zn", "Zn", "Zn", "O", "O", "O", "O", "Zn", "Zn", "Zn", "Zn", "O", "O", "O", "O", "Zn", "Zn", "Zn", "Zn", "O", "O", "O", "O", "Zn", "Zn", "Zn", "Zn", "O", "O", "O", "O", "Zn", "Zn", "Zn", "Zn", "O", "O", "O", "O", "Zn", "Zn", "Zn", "Zn", "O", "O", "O", "O", "Zn", "Zn", "Zn", "Zn", "O", "O", "O", "O", "Zn", "Zn", "Zn", "Zn", "Sb", "Sb", "Rh", "Rh", "Rh", "Rh", "Sb", "Sb", "Sb", "Sb", "Rh", "Rh", "Rh", "Sb", "Sb", "Rh", "Sb", "Sb", "Rh", "Rh", "Rh", "Sb", "Sb", "Rh"], "cartesian_positions_angstrom": [[-3.41, 4.707, -14.855], [-1.446, 1.902, -14.856], [-5.433, 0.778, -14.736], [-5.901, 3.583, -14.735], [-2.153, 3.459, -12.939], [-2.704, 0.654, -12.939], [-4.506, 2.488, -12.863], [-0.35, 5.294, -12.863], [-4.889, 2.75, -10.784], [-6.445, 5.554, -10.785], [-1.636, 2.854, -10.699], [-3.221, 0.05, -10.699], [-4.779, 4.668, -10.166], [-0.077, 1.863, -10.166], [-1.667, 4.68, -10.065], [-3.189, 1.876, -10.065], [-0.002, 1.856, -8.183], [-4.855, 4.661, -8.183], [-1.612, 4.684, -8.1], [-3.245, 1.88, -8.1], [-3.25, 5.606, -7.504], [-1.606, 2.802, -7.504], [-6.455, 5.609, -7.514], [-4.879, 2.804, -7.514], [-3.242, -0.003, -5.531], [-4.864, 2.804, -5.54], [0.007, -0.001, -5.54], [-1.615, 2.802, -5.531], [-4.858, 4.671, -4.898], [0.0, 1.866, -4.898], [-1.616, 4.676, -4.906], [-3.241, 1.871, -4.906], [-4.858, 4.675, -2.929], [0.0, 1.87, -2.929], [-1.619, 4.675, -2.929], [-3.239, 1.87, -2.929], [-3.239, 0.0, -2.296], [-4.858, 2.805, -2.296], [0.0, 0.0, -2.296], [-1.619, 2.805, -2.296], [-3.239, 0.0, -0.316], [-4.858, 2.805, -0.316], [0.0, 0.0, -0.316], [-1.619, 2.805, -0.316], [-4.858, 4.675, 0.316], [0.0, 1.87, 0.316], [-1.619, 4.675, 0.316], [-3.239, 1.87, 0.316], [-4.858, 4.675, 2.296], [0.0, 1.87, 2.296], [-1.619, 4.675, 2.296], [-3.239, 1.87, 2.296], [-3.239, 0.0, 2.929], [-4.858, 2.805, 2.929], [0.0, 0.0, 2.929], [-1.619, 2.805, 2.929], [-3.238, -0.001, 4.91], [-4.85, 2.799, 4.895], [-0.008, -0.006, 4.895], [-1.62, 2.803, 4.91], [-4.868, 4.668, 5.52], [0.01, 1.864, 5.52], [-1.618, 4.674, 5.553], [-3.24, 1.869, 5.553], [-6.441, 1.858, 7.485], [-4.894, 4.662, 7.485], [-3.244, 1.871, 7.536], [-1.614, 4.676, 7.536], [-1.577, 2.776, 8.103], [-3.281, 5.581, 8.104], [-6.463, 0.019, 8.187], [-4.872, 2.824, 8.187], [-1.522, 2.736, 10.077], [-3.336, 5.54, 10.077], [-6.507, 0.041, 10.16], [-4.827, 2.846, 10.16], [-1.684, 4.643, 10.587], [-3.173, 1.838, 10.586], [-6.391, 1.88, 10.995], [-4.944, 4.685, 10.996], [-1.365, 4.266, 13.17], [-3.485, 1.46, 13.17], [-5.484, 3.154, 13.305], [-5.844, 0.349, 13.306], [-2.187, 0.239, 15.165], [-2.662, 3.044, 15.166], [-4.624, 4.735, 15.202], [-0.226, 1.931, 15.203], [-1.412, 4.242, 17.203], [-3.436, 1.437, 17.203], [-5.91, 0.326, 17.232], [-5.416, 3.13, 17.232], [-2.178, 0.247, 19.264], [-4.653, 4.74, 19.246], [-0.195, 1.936, 19.246], [-2.67, 3.052, 19.264], [-1.393, 4.235, 21.256], [-3.455, 1.431, 21.256], [-5.9, 0.335, 21.295], [-5.425, 3.14, 21.295], [-2.178, 0.246, 23.253], [-4.668, 4.736, 23.34], [-0.179, 1.931, 23.341], [-2.669, 3.05, 23.254]]}}], "notes_on_the_results": {"notes": ["at electron barriers under 0.37 eV the Fermi level is inside r²SCAN's own conduction band, whose electrons may hold the barrier up", "the search could add or remove atoms at the chemical potentials given, as if from a reservoir, and the interface energy includes what that gained; had the two crystals been their only source, with pure elements left over, the same cells would give 1.54 J/m², or less if those elements reacted in turn"]}, "run_times": ["structure search with the learned potential PET-MAD, 2 runs (104 to 210 atoms): 447 to 1,004 s each on 16 vCPUs (AMD EPYC).", "r²SCAN relaxation in our DFT code, 2 runs (104 to 210 atoms): 161 to 421 s each on 16 vCPUs (Intel Xeon).", "r²SCAN single point in our DFT code (210 atoms): 1,963 s on 16 vCPUs (Intel Xeon).", "r²SCAN single point in our DFT code (104 atoms): 135 s on 16 vCPUs (Intel Xeon)."]}